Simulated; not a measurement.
{"formula": "TiNiZn", "space_group": "P-62m", "property": "plasma frequency and Fermi velocity", "method": {"name": "r²SCAN", "program": "The DFT code and BoltzTraP2 26.3.1", "known_error": "In our tests on 28 metals, its plasma frequencies missed the measured ones by 13% in the median and were mostly too high, most of all in the magnets Fe and FeSn, at 1.7 and 2.6 times the measured."}, "notes": ["BoltzTraP2 interpolated the bands from 168 irreducible k-points. The sums over the Fermi surface are at 300 K, without spin–orbit coupling. The plasma frequency is Drude's, unscreened. All electrons are taken to have one mean free path λ, which isn't calculated. Correlations that make electrons heavier are left out."], "caution": "The crystal's structure or ground state is in some doubt; see the notes after the results.", "values": {"plasma_frequency_eV": 2.99, "rms_fermi_velocity_1e5_m_per_s": 2.5, "resistivity_times_mean_free_path_1e-16_ohm_m2": 15.7, "lowest_plasma_frequency_eV": 2.19, "highest_plasma_frequency_eV": 4.15, "resistivity_times_mean_free_path_along_best_axis_1e-16_ohm_m2": 9.15, "resistivity_times_mean_free_path_along_worst_axis_1e-16_ohm_m2": 24.4}, "structure": {"cell": {"a": 6.89, "c": 2.924}, "sites": [["Ti", "3f", 0.3881, 0, 0], ["Ni", "1a", 0, 0, 0], ["Ni", "2d", "1/3", "2/3", 0.5], ["Zn", "3g", 0.7188, 0, 0.5]], "relaxed_in": "r²SCAN", "starting_structure": "a calculated one from the Open Quantum Materials Database"}, "ground_state": {"method": "r²SCAN", "program": "dft", "energy_above_hull_meV_per_atom": 44, "magnetic_order": "none"}, "notes_on_the_results": {"notes": ["The plasma frequency is 2.19 eV in the ab plane and 4.15 along c, with a root mean square of 2.99. On their own k-mesh, these sums have 0.73 states per eV and atom at the Fermi level.", "The resistivity times λ is 24.4 × 10⁻¹⁶ Ω m² in the ab plane and 9.15 along c, with a harmonic mean of 15.7.", "The remaining notes are on the crystal's structure and ground state.", "The crystal lies 44 meV per atom above another structure of this formula, one from Alexandria in space group Cmcm."]}, "run_times": {"this_property": ["r²SCAN single point with band energies, 2 runs (9 atoms, 468 k-points): 29 s (bands at 72 k-points) and 43 s (bands at 168 k-points) on 4 vCPUs (Intel Xeon).", "r²SCAN single point with band energies (9 atoms, 468 k-points, bands at 320 k-points): 19 s on 16 vCPUs (Intel Xeon).", "BoltzTraP2, band interpolation and Boltzmann transport, 2 runs (9 atoms, 7 bands): 5 s (168 irreducible k-points) and 6 s (72 irreducible k-points) on 4 vCPUs (AMD EPYC).", "Together these used 11 vCPU-minutes."]}}